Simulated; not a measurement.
{"what": "Modifying a surface, as before an etch: added HCl, on AlN(0001), with NH₂ on three in four of the top Al atoms and NH₃ on the rest", "coverage": "4 HCl molecules in the cell, which is 4.0 per nm², or 1/3 for each (1×1) cell of the unreconstructed face", "series": "The coverage changes, through 1, 2, 4, 6 and 8 in the cell.", "method": "Plane-wave PAW DFT in our DFT code, with a smooth cutoff centred on 570 eV, a Γ-centred 2×2 mesh, a dipole correction, and Gaussian smearing of 0.02 eV, extrapolated to zero. Slabs and gases were relaxed in r²SCAN+rVV10. RPBE, rev-vdW-DF2 and HSE06 are single points on the r²SCAN+rVV10 structures and lattice, and of those only rev-vdW-DF2 has dispersion. The cell keeps the untreated lattice, so a modified layer can be strained. Energies have no zero-point, thermal or spin–orbit terms, and none is a barrier. Each slab's energy had a search for lower electronic states, spin-polarised ones included (a lighter one in HSE06). Each gas is the lowest of a few shapes, in each functional's own lowest spin, which needn't be the measured ground state.", "starting_surface": "Al₄₈H₃₆N₆₀, over 100.1 Å². The slab was cut from the bulk crystal, with 4 bilayers, and H on three in four of the back's N atoms, which fills its bands. The lowest 2 bilayers and those H are held. The best arrangements from annealing with the learned potential PET-MAD-S were at most 0.01 eV lower in DFT. The slab is undoped, so the field of the crystal's spontaneous polarisation isn't screened by carriers. Its lowest empty level lies at its back, which narrows its gap and can take an adsorbate's electron.", "search": "Basin hopping with short anneals, on the learned potentials PET-MAD-XS and PET-MAD-S (1.6), which have no spin, tried 6,286 structures, with the added atoms on the surface, in its bonds and beneath it. The lowest structures on like materials, at a neighbouring coverage (after a further search) and with other added elements were also tried here, first on a learned potential. The structure shown was missed by this coverage's own search, and found by a further search from a neighbouring coverage's lowest. The surface's own atoms could move, but none was added or lost. A structure didn't count if a molecule had come off (but for a hydride that hydrogen bonds hold), if two like added atoms had bonded, if one lay among the held atoms, or if it stood over 6 Å above the starting top. DFT calculated 20 of them and relaxed 18, with PET-MAD-S choosing the optimiser's steps. The lowest in this cell needn't be the real surface's form, nor one that it can reach.", "known_errors": "This surface's values haven't been checked against measurements. On elemental metals, r²SCAN+rVV10 overbound 14 measured adatoms by a mean 12% of their bonds (0.41 eV), and RPBE erred by 5%. Against nine measured enthalpies of reactions among main-group gases, the bare electronic energies were off by a mean 2% (0.16 eV) in r²SCAN+rVV10, 8% in RPBE, 5% in rev-vdW-DF2 and 2% in HSE06. Against four of tungsten's fluorides, which also lack spin–orbit coupling, r²SCAN+rVV10 overbound by a mean 7% (0.9 eV). Removal energies haven't been checked against measurements, and aren't etch rates. They can jump by several eV between coverages, with how well the hole heals. Of about 1,600 whose remaining atoms another calculation also reached, a fifth were over 10% lower with the rest in its lowest known form. RPBE's removal energies can be far below the others'. In one test each on Si, TiN and HfO₂, relaxing the slabs in RPBE at its own volume raised them by 1, 5 and 19% (up to 0.65 eV), which closed under a fifth of that difference. A second search, twice as hard and from another seed, ended over 0.05 eV a cell above or below the first in 3 of 78 plain overlayers, and in 33 of 76 rebuilt layers. Those 33 differed by a median 3% of the mean reaction energy (0.04 eV), and four by over 10%. On the same structures and one k-point, VASP differed from our DFT code by a mean 0.7% in both 173 reaction energies (0.01 eV) and 100 removal energies (0.03 eV). Lower structures can still have been missed. A rebuilt layer's shift of levels depends on the structure that its search ended in, which all the methods share. In 76 such layers a second search moved it by a mean 22% (0.24 eV) in r²SCAN+rVV10, and by up to 2 eV, with a change of sign. It moved 78 plain overlayers' shifts by a mean 4%, and seven of those by 0.05 to 0.5 eV.", "lowest_structure_in_r²SCAN+rVV10": "Back bonds broken in the cell: 3. Added atoms that lie beneath a neighbour, other than H on N, O or a halogen: 0. Atoms other than H, N, O, S and halogens that lie over 1.2 Å from the starting places that they best match: 1 Al (up to 4.6 Å; 1 lifted by over 1.5 Å, and at most 2.8). Still whole: 0 of the 4 HCl. New bonds to the starting surface's terminal groups aren't counted, though those can take part. Formed, and still on the surface: 2 NH₃ (1 bonded to an atom of the surface).", "reaction_energies_eV (negative is downhill)": [{"reaction": "HCl(g) → HCl(surface, split or whole)", "mean_from_the_starting_surface": {"r²SCAN+rVV10": -1.56, "RPBE": -1.1, "rev-vdW-DF2": -1.45, "HSE06": -1.35}, "methods_on_its_sign": "they agree", "mean_from_2_to_4_in_the_cell": {"r²SCAN+rVV10": -1.55, "RPBE": -1.0, "rev-vdW-DF2": -1.44, "HSE06": -1.31}}], "taking_off_an_atom": {"about": "The energy to take one atom of the surface into the gas, alone or with ligands from within 5 Å. PET-MAD-S ranked up to 12 unlike atoms that have enough within that reach, mostly with only their own and the nearest others, and DFT relaxed what the easiest of those left behind. That had no further search, so each value is an upper bound on its reaction's energy in this cell. A lone atom was taken from a modified site. Bonds and moves are net changes, since a like atom can drop into the hole. Only these products were tried.", "from_this_surface": [{"leaves_as": "AlCl₃(g)", "its_unpaired_electrons_in_r²SCAN+rVV10": 0, "energy_eV": {"r²SCAN+rVV10": 4.4, "RPBE": 2.38, "rev-vdW-DF2": 4.05, "HSE06": 3.53}, "methods_on_the_sign": "they agree", "bonds_cut": {"Al–N": 4}, "its_ligands": "It had 1 of its 3 ligands, and took 2 from other atoms.", "atoms_tried": 1, "largest_move_of_the_rest_Å": 3.48}, {"leaves_as": "NH₃(g)", "its_unpaired_electrons_in_r²SCAN+rVV10": 0, "energy_eV": {"r²SCAN+rVV10": 0.86, "RPBE": 0.24, "rev-vdW-DF2": 0.79, "HSE06": 0.59}, "methods_on_the_sign": "they agree", "bonds_cut": {"Al–N": 1, "N–H": 1}, "net_bonds_gained_by_the_rest": {"Al–Cl": 1}, "its_ligands": "It had 2 of its 3 ligands, and took 1 from other atoms.", "atoms_tried": 12, "largest_move_of_the_rest_Å": 2.73}]}, "the_modified_layer": {"about": "All in r²SCAN+rVV10, as means over each group. For the surface's own atoms, two numbers are the values before and after the modification. Bonds are judged by distance. A back bond joins two of the starting surface's atoms, other than H and terminal groups, and counts as broken once it's 25% longer or another atom has gone into it. ICOHP (more negative for a stronger covalent bond, and not a bond energy) and the bond order ICOBI come from our DFT code's own, still provisional projection, and compare only between bonds of the same elements. Bader's charges are left out where their basins are in doubt. Löwdin's depend on the projection, and show only trends.", "added_atoms": [{"atoms": "2 Cl, held by hydrogen bonds alone", "Bader_charge_e": -0.78, "Löwdin_charge_e": -0.65}, {"atoms": "2 Cl, bonded to 1 Al", "height_over_those_Å": 1.83, "Bader_charge_e": -0.82, "Löwdin_charge_e": -0.38, "Cl–Al": {"length_Å": 2.256, "range_Å": [2.19, 2.32], "ICOHP_eV": -5.77, "ICOBI": 0.65}}, {"atoms": "4 H, bonded to 1 N", "height_over_those_Å": 0.51, "Bader_charge_e": 0.39, "Löwdin_charge_e": 0.32, "H–N": {"length_Å": 1.02, "ICOHP_eV": -8.92, "ICOBI": 0.85}}], "lowest_and_highest_added_atom_over_the_starting_top_Å": [-2.76, 2.91], "mean_distance_to_the_nearest_like_added_atom_Å": {"Cl": 3.9, "H": 2.89}, "the_surface's_atoms": [{"atoms": "1 Al, bonded to 1 Cl of the added atoms", "rise_Å": -0.07, "Bader_charge_e": [2.5, 2.5], "change_of_Löwdin_charge_e": -0.07, "back_bonds_an_atom": {"before": 3.0, "kept": 3.0}, "kept_back_bonds": {"to": "N", "length_Å": [1.9, 1.87], "ICOHP_eV": [-5.55, -5.72], "ICOBI": [0.6, 0.63]}}, {"atoms": "1 lifted Al, bonded to 1 Cl of the added atoms", "rise_Å": 2.85, "Bader_charge_e": [2.5, 2.52], "change_of_Löwdin_charge_e": 0.04, "back_bonds_an_atom": {"before": 3.0, "kept": 0.0, "broken": 3.0}}, {"atoms": "2 N, bonded to 1 H of the added atoms", "rise_Å": -0.02, "Bader_charge_e": [-2.49, -2.08], "change_of_Löwdin_charge_e": 0.09, "back_bonds_an_atom": {"before": 4.0, "kept": 3.0, "broken": 1.0}, "kept_back_bonds": {"to": "Al", "length_Å": [1.887, 1.893], "ICOHP_eV": [-5.73, -5.58], "ICOBI": [0.621, 0.589]}}, {"atoms": "2 lifted N, bonded to 1 H of the added atoms", "rise_Å": 2.58, "Bader_charge_e": [-1.52, -1.24], "change_of_Löwdin_charge_e": 0.14}], "broken_back_bonds_in_the_cell": 3, "held_by_hydrogen_bonds_alone": {"NH₃": 1, "Cl⁻": 2}}, "levels_eV": {"about": "The edges are the highest filled and lowest empty levels on the mesh, from the vacuum over the top face. The whole slab's are often states of its untreated back, so the upper half's take only levels with a third or more of their weight above about the starting slab's middle, and can jump by 1 eV or more as a level crosses that share. They are a thin slab's, which may be surface states, and aren't the bulk's ionisation energy or electron affinity.", "edges": {"r²SCAN+rVV10": {"before": {"whole_slab": [-5.17, -2.33], "upper_half": [-5.17, -0.79]}, "after": {"whole_slab": [-6.59, -4.11], "upper_half": [-6.59, -2.21]}}, "HSE06": {"before": {"whole_slab": [-5.81, -2.39], "upper_half": [-5.81, -0.76]}, "after": {"whole_slab": [-7.2, -4.23], "upper_half": [-7.2, "none near the gap"]}}}, "rise_of_the_vacuum_level_over_the_held_atoms'_potential": {"r²SCAN+rVV10": 1.78, "RPBE": 1.78, "rev-vdW-DF2": 1.71, "HSE06": 1.84}}, "other_structures": {"others_that_r²SCAN+rVV10_relaxed_to_within_0.01_to_0.2_eV_a_cell": 3, "some_with_other_sites_or_bonds (which needn't be the next lowest)": [{"r²SCAN+rVV10_energy_above_this_one_eV_a_cell": 0.19, "added_atoms": "4 H bonded to 1 N; 3 Cl bonded to 1 Al; 1 Cl held by hydrogen bonds alone. Broken bonds of the surface's own: 3."}, {"r²SCAN+rVV10_energy_above_this_one_eV_a_cell": 0.74, "added_atoms": "4 H bonded to 1 N; 2 Cl bonded to 1 Al; 2 Cl held by hydrogen bonds alone. Broken bonds of the surface's own: 0."}, {"r²SCAN+rVV10_energy_above_this_one_eV_a_cell": 0.77, "added_atoms": "4 H bonded to 1 N; 3 Cl bonded to 1 Al; 1 Cl held by hydrogen bonds alone. Broken bonds of the surface's own: 0."}]}, "structure": {"about": "Relaxed in r²SCAN+rVV10, in Cartesian Å, and without its 57 deepest atoms.", "cell": [[10.752, 0.0, 0.0], [-5.376, 9.311, 0.0], [0.0, 0.0, 31.0]], "added": ["H 5.43 5.72 16.42", "H -1.49 6.80 15.99", "Cl 2.07 4.71 15.57", "Cl -4.53 7.93 15.40", "Cl 7.25 3.17 14.26", "Cl 9.87 1.43 13.21", "H 8.11 3.26 10.79", "H 6.56 2.39 10.75"], "others": ["H -0.23 5.76 15.78", "H -1.76 5.22 15.71", "H 4.14 4.98 15.70", "N 5.14 5.23 15.58", "H 5.68 4.36 15.51", "N -1.17 6.01 15.45", "Al 5.45 6.30 13.94", "H -1.01 7.20 13.69", "H 1.89 5.75 13.63", "H 2.26 3.53 13.60", "H -0.98 5.37 13.59", "H -4.20 9.07 13.53", "H 3.89 1.85 13.49", "H 4.40 8.47 13.43", "H 7.69 0.79 13.39", "H -2.93 6.68 13.39", "H 3.67 4.71 13.39", "H 1.89 8.48 13.38", "H 1.02 2.56 13.36", "H -1.52 3.87 13.33", "H -0.83 8.79 13.32", "H 5.47 2.10 13.28", "H 5.10 3.98 13.26", "H 7.34 5.12 13.25", "H 0.09 4.20 13.24", "H 6.13 0.37 13.21", "H 0.84 6.88 13.16", "H -2.63 8.82 13.14", "H 2.09 1.06 13.14", "H 3.39 7.22 13.09", "N 7.10 6.09 12.98", "N -0.84 4.56 12.97", "N 4.37 7.56 12.97", "N 7.09 0.09 12.96", "N 4.58 4.81 12.94", "N -1.05 7.88 12.93", "N 4.68 1.56 12.92", "N 1.84 2.94 12.90", "N 1.92 0.07 12.90", "N 1.71 6.43 12.89", "Al -0.92 7.78 11.11", "Al 4.44 1.58 11.10", "Al 1.81 3.11 11.08", "Al 1.78 6.22 11.07", "Al 4.48 7.71 11.06", "Al 7.14 6.15 11.06", "Al -0.85 4.71 11.04", "Al 4.53 4.66 11.04", "Al 1.79 9.29 11.03", "Al 9.87 1.52 11.02", "Al 1.78 0.00 10.99", "N -4.48 7.76 10.48", "N -1.79 6.21 10.48", "N 3.58 9.30 10.47", "N 0.88 7.78 10.45", "N 3.58 0.02 10.45", "N -1.68 3.12 10.45", "N 3.56 6.20 10.45", "N 3.58 3.12 10.44", "N 0.89 1.56 10.44", "N 0.91 4.66 10.44", "N 6.24 4.71 10.43", "N 6.22 1.48 10.42", "Al 6.27 4.65 8.62", "Al -1.80 6.21 8.58", "Al 6.27 7.74 8.58", "Al 0.89 7.76 8.58", "Al 3.59 6.20 8.57", "Al 3.59 0.01 8.57", "Al 3.59 3.11 8.57", "Al 3.58 9.30 8.56", "Al 0.90 1.56 8.56", "Al 0.90 4.66 8.56", "Al 8.95 3.11 8.54", "Al 6.27 1.56 8.53", "N -3.59 9.31 7.96", "N 9.85 1.55 7.96", "N 4.48 7.76 7.96", "N -0.89 4.66 7.96", "N 1.79 9.31 7.96", "N -0.90 7.76 7.96", "N 7.17 3.10 7.95", "N 1.79 6.21 7.95", "N -3.58 6.21 7.95", "N 1.79 3.10 7.95", "N 4.48 1.55 7.94", "N 4.48 4.65 7.94"]}, "run_times": ["r²SCAN+rVV10 relaxation of the starting surface in our DFT code, with other functionals' single points (144 atoms): 1,039 s on 16 vCPUs (Intel Xeon).", "r²SCAN+rVV10 relaxations of a gas in our DFT code, with other functionals' single points, 3 runs (2 to 4 atoms): 56 to 291 s each on 8 vCPUs (AMD EPYC).", "relaxations with the treatment undone, on the learned potential PET-MAD-S (1.6): 45 s on 16 vCPUs (AMD EPYC 9755).", "HSE06 single points in our DFT code, from r²SCAN+rVV10's states (144 atoms): 499 s on 32 vCPUs (Intel Xeon).", "basin hopping on the learned potentials PET-MAD-XS and PET-MAD-S (1.6), 5 runs (152 atoms): 3,350 to 7,652 s each on 16 vCPUs (AMD EPYC, Intel Xeon).", "r²SCAN+rVV10 relaxations of a coverage's candidates in our DFT code, with other functionals' single points, 2 runs (152 atoms): 942 to 4,805 s each on 16 vCPUs (AMD EPYC 9755, Intel Xeon 6975P-C).", "relaxations with a learned potential, and not DFT, 4 runs (152 atoms): 2 to 5 s each on one shared H100.", "r²SCAN+rVV10 relaxations of the surfaces that products leave behind, in our DFT code, with other functionals' single points (148 atoms): 1,562 s on 16 vCPUs (AMD EPYC 9755).", "HSE06 single points in our DFT code, from r²SCAN+rVV10's states (152 atoms): 82 s on one H100."]}